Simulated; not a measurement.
{"formula": "SrTeSe2", "space_group": "Pm", "property": "self-trapping of a carrier as a small polaron", "of": {"carrier": "hole"}, "method": {"name": "r²SCAN+rVV10 supercell at one k-point, searched from several distortions in PBEsol, with the carrier's self-interaction avoided by taking its energy from an orbital of the distorted, neutral cell and its forces from a run with a twentieth of it, and corrected for the cell's size", "program": "VASP 6.6.1, with our DFT code for the permittivities, and pydefect 0.10.1 for the correction", "known_error": "In 34 cases in oxides and halides, of which only three were free holes, it agreed with measurement on whether a carrier traps itself."}, "notes": ["Only a few of the crystal's bonds and sites were distorted, so a trap elsewhere isn't ruled out.", "The values leave out spin–orbit coupling.", "The remaining notes are on the crystal's structure and ground state.", "Without spin–orbit coupling, a narrow gap in r²SCAN+rVV10 of a compound of Sb, Te, Hg or Tl can be too wide as well as too narrow.", "With spin–orbit coupling a gap in r²SCAN+rVV10 is usually too narrow, so it needn't be nearer the real one than the gap without."], "values": {"trapping_energy_eV": 0.0}, "structure": {"cell": {"a": 4.434, "b": 7.746, "c": 7.077, "beta": 92.34}, "sites": [["Sr", "1a", 0, 0, 0], ["Sr", "1b", 0.0126, 0.5, 0.3013], ["Te", "1a", 0.2559, 0, 0.4734], ["Te", "1b", 0.3258, 0.5, 0.8731], ["Se", "2c", -0.0094, 0.25, 0.6492], ["Se", "2c", 0.5133, 0.2546, 0.1405]], "relaxed_in": "r²SCAN+rVV10", "starting_structure": "a calculated one from the Alexandria database"}, "ground_state": {"method": "r²SCAN+rVV10", "program": "our DFT code", "energy_above_hull_meV_per_atom": 56, "magnetic_order": "none"}, "notes_on_the_results": {"notes": ["The supercell has 48 atoms, and its images lie 11.5 Å apart. In that cell, at one mean-value k-point, away from Γ, VASP relaxed four starting distortions with PBEsol, in which none bound the hole, and then the likeliest that hadn't stayed localised with r²SCAN+rVV10. In r²SCAN+rVV10, at that k-point, the undistorted cell's highest filled orbital is 50% on Se and 47% on Te, counting only what lies within spheres about the atoms.", "No self-trapped hole was found. Held on a pair of Se that were 3.85 Å apart, it costs 0.9 eV more than a free one in PBEsol. From the likeliest other starting structure it spread too far to count as localised in both functionals, even when the forces that it exerts on the atoms were artificially increased. So the trapping energy is given as 0. A large polaron, wider than the cell, isn't ruled out.", "A starting distortion around a single atom was calculated for Te and Se, and for no other element. A lower state may have been missed, since the starting structures covered one of the two sites of Se."]}, "run_times": {"this_property": ["Our DFT code, r²SCAN single point, 2 runs (8 atoms): 14 s (45 k-points) and 21 s (168 k-points) on 4 vCPUs (AMD EPYC).", "Our DFT code, r²SCAN single point with band energies (8 atoms, 90 k-points, bands at 176 k-points): 17 s on 16 vCPUs (AMD EPYC).", "Our DFT code, r²SCAN single point with band energies, 2 runs (8 atoms, 90 k-points): 19 s (bands at 20 k-points) and 25 s (bands at 30 k-points) on 4 vCPUs (AMD EPYC).", "Our DFT code, r²SCAN DFPT Γ-point phonons, permittivity and Born charges with their ground state (8 atoms, 90 k-points, 420-point k-mesh for the density and further k-points of its own for the field's response): 90 s on 16 vCPUs (AMD EPYC).", "pydefect, finite-size charge corrections: 3 s on 4 vCPUs (AMD EPYC)."]}}